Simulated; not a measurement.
{"formula": "Sc2RuAl3", "space_group": "R-3m", "property": "optical response and colour of a metal", "method": {"name": "r²SCAN", "program": "dft", "known_error": "In our tests on 21 metals, its reflectance near 633 nm missed the measured one by 4 percentage points in the median, but by 19 to 28 in copper, TiN and AuAl₂, and in an earlier test by 38 in VN."}, "notes": ["The spectrum is that of independent particles, without local fields or spin–orbit coupling. The free electrons' damping isn't calculated, but taken as 0.1 eV. The transitions between bands are smeared by 0.1 eV, and their lifetimes, which would smooth peaks and dips, are left out.", "A reflectance is a flat surface's at normal incidence, and the colour is that of its mirror reflection in daylight. They and ε are means over polarisations. The film is free-standing and has that mean ε, and the sunlight is AM1.5G. The sphere is far smaller than the wavelength, and a value for a range is a mean over photon energy.", "The lowest plasmon is taken as the first energy at which ε₁ rises through zero with an ε₂ under 2, or under 5 if that zero is sharp. The strongest peak of energy loss can lie far higher. Over 8 eV ε₁ often grazes zero, so the plasmon can be many eV wide, and another zero could have counted. Its energy hasn't been tested against measurement."], "caution": "The crystal's structure or ground state is in some doubt; see the notes after the results.", "values": {"unscreened_plasma_energy_of_free_electrons_eV": 4.12, "least_unscreened_plasma_energy_over_polarisations_eV": 4.06, "polarisation_of_plasmon_and_onset": "none, as they are those of the mean ε", "lowest_plasmon_eV": 16.54, "interband_onset_eV": null, "reflectance_percent": {"450 nm": 49, "550 nm": 50, "633 nm": 54, "650 nm": 54}, "permittivity_at_633_nm": {"ε1": -3.6, "ε2": 16}, "interband_ε2": {"0.5 eV": 72, "0.75 eV": 42, "1 eV": 37, "1.25 eV": 30, "1.5 eV": 18, "2 eV": 15, "3 eV": 11, "5 eV": 7.9}, "plasmonic_quality_−ε1/ε2_at_633_nm": 0.22, "colour_CIELAB": {"L*": 77, "a*": 3, "b*": 2, "C*": 3}, "sunlight_absorbed_by_an_opaque_piece_percent": 40, "daylight_through_a_10_nm_film_percent": 31, "width_of_hyperbolic_range_eV": 0.0, "absorption_of_a_small_sphere_in_water_um2_per_um3": {"400 to 700 nm": 19, "700 to 1350 nm": 6.2}, "mean_interband_ε2_from_800_to_2500_nm": 37}, "structure": {"cell": {"a": 5.277, "c": 12.775}, "sites": [["Sc", "6c", 0, 0, 0.3722], ["Ru", "3a", 0, 0, 0], ["Al", "9d", 0.5, 0, 0.5]], "relaxed_in": "r²SCAN", "starting_structure": "a calculated one from the Alexandria database"}, "ground_state": {"method": "r²SCAN", "program": "dft", "energy_above_hull_meV_per_atom": 35, "magnetic_order": "none"}, "notes_on_the_results": {"notes": ["The free electrons' plasma energy is 4.12 eV (4.1 across c and 4.2 along c). The mean ε₁ first rises through zero at 3.69 eV, but with an ε₂ of 8.6 that is too damped to count as a plasmon. The lowest zero that is sharp, or has little loss, is the plasmon at 16.54 eV.", "Up to 8 eV, the mean ε₂ of the transitions between bands has a local peak of 9.4 at 6.3 eV. It is already over 1 at 0.3 eV, the lowest energy that is looked at, so no onset is given. A clear window, in which it stays under 1 just above the plasmon, is looked for only where the plasmon lies under 5 eV.", "At 633 nm, by axis, ε is −1.4 + 14i across c and −8.1 + 21i along c. Depending on the polarisation, it reflects 50% across c and 63% along c, a contrast of 13 points.", "The absorption of a small sphere of it in water has no strong, clear peak between 0.5 and 5 eV, but rises to 58 μm² per μm³ by 5 eV. The sphere's plasmon needs ε₁ near −3.5 and a small ε₂.", "From 4.67 eV to 5.10 eV, ε₁ is negative for one polarisation and positive for another, and that is the widest of several such stretches. But to count as hyperbolic it has to be larger in size than ε₂ in both, and no such range is 0.05 eV wide. Within that stretch it comes nearest at 4.88 eV, where ε is 0.47 + 8.1i across c and −0.76 + 8.5i along c.", "The remaining notes are on the crystal's structure and ground state.", "The crystal lies 35 meV per atom above another structure of this formula, one from the Materials Project in space group P6_3/mmc."]}, "run_times": {"this_property": ["r²SCAN single point with independent-particle optics (6 atoms, 676 k-points, 338-point k-mesh for the optics, 71 bands, k·p interpolation between the k-points): 52 s on 4 vCPUs (Intel Xeon)."]}}